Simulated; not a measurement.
{"formula": "CuCoPu2O8", "space_group": "Cmmm", "property": "relaxed structure and formation energy", "method": {"name": "r²SCAN+U (U = 2.3 eV on Co)", "program": "dft", "known_error": "On oxides and halides with a U in our tests, it missed measured formation enthalpies by 0.03 eV per atom and volumes by 1% on average."}, "notes": ["A learned potential took the relaxation's first steps, and DFT finished it. No distortion of lower symmetry was looked for, except any that an order of spins or orbitals brings, so the crystal may be unstable against one.", "The values with spin–orbit coupling rest on a further run, with no atom moved and the spins started along c. All the others leave it out. With Pa to Cm we haven't tested the coupling's effect on the formation energy against measurement, and it can differ much between functionals and between programs.", "The hull is built from a list of measured and predicted phases of these elements, in the same method. Most of those were relaxed by a learned potential and then loosely by DFT, which in a few left the potential's cell as it was.", "The energies of the metals with a U, and of O₂, F₂ and Cl₂, each have a shift that is fitted to measured formation enthalpies.", "The density takes Pu's mass number as 244.", "A label such as O1 counts that element's sites, in the structure's order.", "Our list of phases has no other structure of this formula, so none was compared.", "r²SCAN binds monovalent Cu in oxides too weakly against divalent Cu and the metal, by about 0.1 eV for each Cu atom in our test against measurement. So it makes Cu₂O unstable against CuO and Cu, though the real one is stable.", "A partly filled 5f shell has several states in r²SCAN, and a calculation can end in one that is up to 0.1 eV per atom above the lowest, with another gap and another ranking of the magnetic orders.", "The moments on plutonium are the spins alone, without the orbital moment, which opposes the spin and is usually as large or larger. The real moments on plutonium, and their order, may be quite different, or they may vanish.", "Plutonium has no stable isotope, so this crystal is radioactive.", "Its gap is called direct or indirect in the zone of the magnetic cell, which is twice as large as the crystal's primitive cell and folds its bands. r²SCAN puts the filled 5f levels of plutonium too high and the empty ones too low, so the real gap may be much wider than r²SCAN's, as it was by 1.5 to 2 eV in our tests of three dioxides.", "r²SCAN+U can choose the wrong magnetic order, or give one to a crystal that really has none."], "caution": "Some of these results are doubtful; see the notes after them.", "values": {"formation_energy_eV_per_atom": -2.181, "energy_above_hull_meV_per_atom": 59, "band_gap_eV": 0.63, "gap_is_direct": false, "least_direct_gap_eV": 0.71, "density_g_per_cm3": 8.49, "volume_Å3_per_atom": 12.03, "magnetic_order": "antiferromagnetic", "kind_of_order_is_decided_in_this_method": true, "net_moment_μB_per_formula_unit": 0.0, "formation_energy_with_spin_orbit_eV_per_atom": -2.254, "band_gap_with_spin_orbit_eV": 0.57, "dimensions_of_bonding": 3, "is_polar": false, "nearest_neighbours_Å": {"Cu–O": 1.88, "Pu–O": 1.89, "Co–O": 1.92}, "neighbours": {"Cu": "6 O (2 at 1.88 and 4 at 2.22 Å, the nearest two 180° apart) [CuO₆ octahedron, uneven bonds, angles 74 to 106°]", "Co": "6 O (2 at 1.92 and 4 at 2.19 Å, the nearest two 180° apart) [CoO₆ octahedron, uneven bonds, angles 76 to 104°]", "Pu": "6 O (2 at 1.89, 2 at 2.16 and 2 at 2.18 Å, the nearest two 179° apart) [PuO₆ octahedron, uneven bonds, angles 72 to 107°]", "O1": "1 Cu at 1.88 Å and 2 Pu at 2.18 Å", "O2": "1 Co at 1.92 Å and 2 Pu at 2.16 Å", "O3": "1 Pu at 1.89 Å, 1 Co at 2.19 Å and 1 Cu at 2.22 Å"}, "shortest_distances_of_other_pairs_Å": {"Pu–Pu": 3.49, "Cu–Co": 3.49, "Co–Pu": 3.64, "Cu–Pu": 3.64}, "lowest_mixture_of_other_formulas": [{"formula": "PuO2", "space_group": "Fm-3m", "share_of_atoms": 0.5, "formation_energy_eV_per_atom": -3.679, "structure_is_from": "the Materials Project"}, {"formula": "Cu3O4", "space_group": "P2_1/c", "share_of_atoms": 0.194, "formation_energy_eV_per_atom": -0.753, "structure_is_by_analogy": true}, {"formula": "Co3O4", "space_group": "Fd-3m", "share_of_atoms": 0.194, "formation_energy_eV_per_atom": -1.309, "structure_is_from": "the Materials Project"}, {"formula": "O2", "share_of_atoms": 0.111}], "energy_above_that_mixture_meV_per_atom": 59}, "structure": {"cell": {"a": 6.393, "b": 6.467, "c": 6.986}, "sites": [["Cu", "2a", 0, 0, 0], ["Co", "2d", 0, 0, 0.5], ["Pu", "4l", 0, 0.5, 0.25], ["O", "4g", 0.2947, 0, 0], ["O", "4h", 0.3001, 0, 0.5], ["O", "8n", 0, 0.2071, 0.2526]], "relaxed_in": "r²SCAN+U (U = 2.3 eV on Co)", "before_relaxation": {"source": "a calculated one from the Alexandria database", "space_group": "Cmmm", "cell": {"a": 6.508, "b": 6.572, "c": 6.932}, "sites": [["Cu", "2a", 0, 0, 0], ["Co", "2d", 0, 0, 0.5], ["Pu", "4l", 0, 0.5, 0.2495], ["O", "4g", 0.2999, 0, 0], ["O", "4h", 0.301, 0, 0.5], ["O", "8n", 0, 0.2069, 0.2552]]}}, "notes_on_the_results": {"notes": ["One compound that might be among its lowest competing phases, Cu₅Co₁₉O₃₂ (structure by analogy, space group R3m, with 56 atoms in its primitive cell), went uncalculated, so the energy above the hull may be too low.", "Through its 6 O, Cu shares edges with 2 Co, and corners with 8 Pu. Through its 6 O, Co shares edges with 2 Cu, and corners with 8 Pu. Through its 6 O, Pu shares edges with 2 Pu, and corners with 4 Cu and 4 Co.", "The formation energy is relative to fcc Cu, Co's fitted energy, distorted δ-Pu (not its usual form, antiferromagnetic in r²SCAN, unlike the real metal) and O₂'s fitted energy.", "In its magnetic order, a distortion strains the crystal by up to 0.9% and shifts atoms by up to 0.08 Å, which is averaged out in the structure that is given.", "Occupations of the d shells' natural orbitals, out of 1 for each spin, with U = 2.3 eV on Co: Co, majority 1.00, 0.99 × 2, 0.98, 0.96 and minority 0.98, 0.96, 0.16, 0.08, 0.07.", "The electrons with a U may settle in several states, and this is the lowest that a search found in this cell.", "Spin–orbit coupling changes the gap by at most a third, and on average narrows the direct gaps by under a third of the least one, so the bands are taken not to be inverted by it."]}, "run_times": {"relaxation_and_ground_state": ["The learned potential PET-OMat, first guess at the structure, which DFT may not use (12 atoms): 5 s on 4 vCPUs (AMD EPYC).", "r²SCAN+U single point, 16 runs: from 24 s (12 atoms, 72 k-points, spin-polarised) to 2.6 min (12 atoms, 192 k-points, spin-polarised, light settings) on 4 vCPUs (Intel Xeon), summing to 20 min.", "r²SCAN+U single point, 81 runs (spin-polarised): from 22 s (12 atoms, 200 k-points, light settings) to 6.1 min (24 atoms, 320 k-points) on 16 vCPUs, summing to 2.2 h.", "r²SCAN+U search for the lowest filling of the orbitals, 3 runs (spin-polarised, light settings): from 55 s (24 atoms, 12 k-points) to 9.0 min (12 atoms, 32 k-points) on 4 vCPUs (Intel Xeon), summing to 13 min.", "r²SCAN+U relaxation, 18 runs (spin-polarised): from 68 s (12 atoms, 256 k-points, 7 steps) to 20 min (24 atoms, 140 k-points, 14 steps) on 16 vCPUs, summing to 1.9 h.", "r²SCAN+U single point with band energies, 3 runs (24 atoms, spin-polarised): from 36 s (48 k-points, bands at 15 k-points) to 2.0 min (320 k-points, bands at 163 k-points) on 16 vCPUs, summing to 4.1 min.", "r²SCAN+U+SOC single point with band energies, 2 runs (24 atoms, 48 k-points): 7.4 min (bands at 15 k-points) and 24 min (with a search for the band edges over many further k-points) on 16 vCPUs (Intel Xeon).", "Together these used 77 vCPU-hours."]}}